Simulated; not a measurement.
{"formula": "Ta2FeCo3", "space_group": "R-3m", "property": "relaxed structure and formation energy", "method": {"name": "r²SCAN", "program": "dft", "known_error": "On magnetic metals in our tests, it missed measured formation enthalpies by 0.08 eV per atom and volumes by 2% on average. Its competing phases and elements may have used any of our builds. Put on one zero, their energies agreed within 0.13 meV per atom in nine of ten, but about one magnetic run in fifty ended in another state."}, "notes": ["A learned potential took the relaxation's first steps, and DFT finished it. No distortion of lower symmetry was looked for, except any that an order of spins or orbitals brings, so the crystal may be unstable against one.", "The values with spin–orbit coupling rest on a further run, with no atom moved and the spins started along c. All the others leave it out.", "The hull is built from a list of measured and predicted phases of these elements, in the same method. Most of those were relaxed by a learned potential and then loosely by DFT, which in a few left the potential's cell as it was.", "In our tests the cohesive energies of 22 transition metals missed by 0.4 eV per atom on average, and a compound carries its elements' errors in proportion.", "The states at the Fermi level are averaged over about 0.1 eV.", "The formation energy is relative to bcc Ta, ferromagnetic bcc Fe and ferromagnetic fcc Co (lower in r²SCAN than its usual form).", "Our list of phases has no other structure of this formula, so none was compared.", "r²SCAN puts the magnetic metals Cr, Fe and Co too low in energy beside many of their compounds, so one that has been made can seem unstable, most of all where that element is among its competing phases. In our tests, the formation energies of CoSb, Co₂P, Zr₂Co, HfCo₂, FeGe, FeSi and Cr₃Si lay about 0.1 to 0.2 eV per atom above measured ones, but those of Pt's alloys with Cr or Fe (CrPt₃, FePt, FePt₃ and Fe₃Pt) lay about as far below.", "r²SCAN can give a metal moments that are too large, or that the real one lacks, and can choose the wrong order."], "structure": {"cell": {"a": 4.849, "c": 11.543}, "sites": [["Ta", "6c", 0, 0, 0.3742], ["Fe", "3a", 0, 0, 0], ["Co", "9d", 0.5, 0, 0.5]], "relaxed_in": "r²SCAN", "before_relaxation": {"source": "a calculated one from the Alexandria database", "space_group": "R-3m", "cell": {"a": 4.807, "c": 11.539}, "sites": [["Ta", "6c", 0, 0, 0.3737], ["Fe", "3a", 0, 0, 0], ["Co", "9d", 0.5, 0, 0.5]]}}, "values": {"formation_energy_eV_per_atom": -0.102, "energy_above_hull_meV_per_atom": 109, "cohesive_energy_eV_per_atom": 5.89, "band_gap_eV": 0.0, "states_at_fermi_level_per_eV_per_atom": 0.92, "unenhanced_sommerfeld_coefficient_mJ_per_K2_per_mol_of_atoms": 2.18, "density_g_per_cm3": 12.6, "volume_Å3_per_atom": 13.06, "magnetic_order": "ferromagnetic", "kind_of_order_is_decided_in_this_method": true, "net_moment_μB_per_formula_unit": 7.35, "formation_energy_with_spin_orbit_eV_per_atom": -0.105, "band_gap_with_spin_orbit_eV": 0.0, "states_at_fermi_level_with_spin_orbit_per_eV_per_atom": 1.0, "dimensions_of_bonding": 3, "is_polar": false, "nearest_neighbours_Å": {"Fe–Co": 2.38, "Ta–Co": 2.77}, "neighbours": {"Ta": "9 Co (3 at 2.77 and 6 at 2.83 Å), 3 Fe at 2.84 Å and 4 Ta (1 at 2.90 and 3 at 2.95 Å)", "Fe": "6 Co at 2.38 Å and 6 Ta at 2.84 Å [icosahedron]", "Co": "2 Fe at 2.38 Å, 4 Co at 2.42 Å and 6 Ta (2 at 2.77 and 4 at 2.83 Å) [icosahedron]"}, "lowest_mixture_of_other_formulas": [{"formula": "TaCo", "space_group": "Pm-3m", "share_of_atoms": 0.667, "formation_energy_eV_per_atom": -0.207, "structure_is_from": "the Materials Project"}, {"formula": "FeCo", "space_group": "Pm-3m", "share_of_atoms": 0.333, "formation_energy_eV_per_atom": -0.219, "structure_is_from": "the Materials Project"}], "energy_above_that_mixture_meV_per_atom": 109}, "notes_on_the_results": {"notes": ["The relaxed crystal is itself among the listed phases, one from Alexandria."]}, "run_times": {"relaxation_and_ground_state": ["The learned potential PET-OMat, first guess at the structure, which DFT may not use (6 atoms): 9 s on 4 vCPUs (AMD EPYC).", "r²SCAN single point, 12 runs: from 7 s (6 atoms, 432 k-points, light settings) to 37 s (6 atoms, 11×11×11 k-mesh, spin-polarised) on 4 vCPUs (AMD EPYC), summing to 3.7 min.", "r²SCAN single point, 8 runs (spin-polarised): from 11 s (12 atoms, 216 k-points, light settings) to 38 s (12 atoms, 700 k-points) on 16 vCPUs (AMD EPYC), summing to 3.5 min.", "r²SCAN relaxation, 6 runs (spin-polarised): from 11 s (6 atoms, 8×8×8 k-mesh, 6 steps) to 45 s (12 atoms, 256 k-points, 9 steps) on 16 vCPUs (AMD EPYC), summing to 2.8 min.", "r²SCAN single point with band energies (6 atoms, 1,400 k-points, bands at 288 k-points, spin-polarised): 16 s on 16 vCPUs (AMD EPYC).", "r²SCAN single point with density of states (6 atoms, 6×6×6 k-mesh, 12×12×12 k-mesh for the density of states, spin-polarised): 22 s on 4 vCPUs (AMD EPYC).", "r²SCAN+SOC single point with density of states (6 atoms, 6×6×6 k-mesh, 12×12×12 k-mesh for the density of states): 24 s on 16 vCPUs (AMD EPYC).", "Together these used 2.1 vCPU-hours."]}}